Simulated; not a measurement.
{"formula": "SrCa2Cu", "space_group": "P4/mmm", "property": "plasma frequency and Fermi velocity", "method": {"name": "r²SCAN", "program": "The DFT code and BoltzTraP2 26.3.1", "known_error": "In our tests on 28 metals, its plasma frequencies missed the measured ones by 13% in the median and were mostly too high, most of all in the magnets Fe and FeSn, at 1.7 and 2.6 times the measured."}, "notes": ["BoltzTraP2 interpolated the bands from 164 irreducible k-points. The sums over the Fermi surface are at 300 K, without spin–orbit coupling. The plasma frequency is Drude's, unscreened. All electrons are taken to have one mean free path λ, which isn't calculated. Correlations that make electrons heavier are left out.", "These are the figures of the magnetic order that is given, and can change much with that order."], "structure": {"cell": {"a": 3.716, "c": 9.905}, "sites": [["Sr", "1a", 0, 0, 0], ["Ca", "2h", 0.5, 0.5, 0.3299], ["Cu", "1b", 0, 0, 0.5]], "relaxed_in": "r²SCAN", "starting_structure": "a calculated one from the Alexandria database"}, "values": {"plasma_frequency_eV": 2.87, "rms_fermi_velocity_1e5_m_per_s": 4.88, "resistivity_times_mean_free_path_1e-16_ohm_m2": 32.3, "lowest_plasma_frequency_eV": 1.93, "highest_plasma_frequency_eV": 3.23, "resistivity_times_mean_free_path_along_best_axis_1e-16_ohm_m2": 26.5, "resistivity_times_mean_free_path_along_worst_axis_1e-16_ohm_m2": 57.7}, "ground_state": {"method": "r²SCAN", "program": "dft", "energy_above_hull_meV_per_atom": null, "magnetic_order": "antiferromagnetic"}, "notes_on_the_results": {"notes": ["The plasma frequency is 3.23 eV in the ab plane and 1.93 along c, with a root mean square of 2.87. On their own k-mesh, these sums have 0.45 states per eV and atom at the Fermi level.", "The resistivity times λ is 26.5 × 10⁻¹⁶ Ω m² in the ab plane and 57.7 along c, with a harmonic mean of 32.3.", "The remaining notes are on the crystal's structure and ground state.", "The spin density's absolute value adds up to 1.26 μB per formula unit, and the moments within atomic spheres, without their signs, to 0.04. Before it's relaxed, this state lies 10.1 meV per atom below the one without spin. DFT often gives a metal weak moments that the real one lacks, so this one's may not be real.", "The energy above the hull has no value, since the competing phases weren't searched for spins that no one atom holds, which could lower them too. The crystal's state without spin lies at least 99 meV per atom above the hull, by our list of measured and predicted phases in the same method, and perhaps much more. Another structure of this formula, one from Alexandria in space group Cmcm, lies 38 meV per atom below the crystal's state without spin."]}, "run_times": {"this_property": ["r²SCAN single point with band energies, 3 runs (4 atoms, 1,568 k-points, spin-polarised): from 2.7 min (bands at 320 k-points) to 4.8 min (bands at 164 k-points) on 4 vCPUs (Intel Xeon), summing to 12 min.", "BoltzTraP2, band interpolation and Boltzmann transport, 2 runs (4 atoms, 10 bands): 9 s (72 irreducible k-points) and 9 s (164 irreducible k-points) on 4 vCPUs (AMD EPYC).", "Together these used 51 vCPU-minutes."]}}